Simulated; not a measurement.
{"material": "amorphous P₀.₉Y₀.₁O₂.₄ on GaN", "family": "amorphous insulators on GaN and silicon carbide", "design": {"channel": "GaN", "host": "P", "guest": "Y", "share": 0.1, "nitrogen": 0}, "what": "one periodic stack of amorphous P₀.₉Y₀.₁O₂.₄ and GaN(0001), with two interfaces", "formula": "Ga120Y3H18N120O86P29", "method": "Quenched from the melt with the learned potential PET-MAD, and partly relaxed in r²SCAN with the channel's inner planes held. The barriers use this stack's line-up, HSE06 edges for the channel, and dielectric-dependent PBE0 edges for the vibrating glass. The channel is two mirrored halves, whose backs are capped with hydrogen and face each other across a gap.", "check_against_measurements": {"summary": "Barriers for holes were compared with 18 photoemission values from three groups, mostly of simple oxides on GaN. A change of insulator within one group's values was 0.63 eV off, against 1.03 eV for predicting no change, but among the metal oxides alone it was hardly better than predicting no change. Barriers for electrons failed the same check (1.6 eV off, no better than no change), and oxynitrides, the interface's own dipole and the other properties are unchecked.", "properties": {"barrier for holes": {"bar": "missed, with an error in a change of 0.63 eV, where 0.5 was allowed and predicting no change gives 1.03", "least_change_taken_as_resolved": "0.65 eV"}}, "failed": {"barrier for electrons": "an error in a change of 1.63 eV, against a bar of 0.50 and 1.60 for predicting no change"}}, "known_limit": "Against 12 measured cases on GaN and SiC, ten of this method's conduction edges were within about 0.8 eV, as often high as low. MgO's was about 3 eV too low, and that of an oxide of Al and Ti 1.5 eV too high. So a change in the barrier for electrons between insulators was no better than predicting none.", "caveats": ["By our own rule, a cell is partly crystallised if its cations' strongest Bragg peak is over half a perfect crystal's. Glassy ones have 0.15 to 0.4 of it, and some lie between.", "The hybrid's gaps of these glasses can miss those of real films by about 2 eV either way. Silica's is 9.9 eV against a measured 8.9 (Afanas'ev and Stesmans, 2000), and MgO's barriers on GaN are 2.3 eV for holes and 0.1 for electrons, against a measured 1.2 and 2.8 (Supardan and colleagues, 2019)."], "quench_ps": 13.8, "partly_crystallised": false, "strongest_bragg_peak_of_the_cations": 0.236, "barriers_ev": {"electrons": 5.243, "holes": 0.642}, "r2scan_gap_at_one_k_point_ev": 0.144, "largest_force_left_ev_angstrom": 0.085, "structure_from_learned_potential": {"lattice_angstrom": [[9.567, 5.524, 0.0], [-9.567, 5.524, 0.0], [0.0, 0.0, 49.767]], "sites_fractional": [["Ga", 0.005, 0.4971, 0.561], ["Ga", 0.1723, 0.8302, 0.5642], ["Ga", 0.0015, 0.0015, 0.5625], ["Ga", 0.1687, 0.3312, 0.5588], ["Ga", 0.3349, 0.6691, 0.5648], ["Ga", 0.334, 0.1624, 0.5637], ["Ga", 0.5025, 0.4992, 0.5618], ["Ga", 0.6642, 0.8303, 0.5646], ["Ga", 0.5047, 0.0057, 0.5639], ["Ga", 0.6693, 0.3338, 0.565], ["Ga", 0.8331, 0.666, 0.5629], ["Ga", 0.8348, 0.1662, 0.5638], ["N", 0.1691, 0.6649, 0.55], ["N", 0.3313, 0.997, 0.55], ["N", 0.1688, 0.1643, 0.5489], ["N", 0.3357, 0.5025, 0.5513], ["N", 0.5006, 0.8345, 0.5515], ["N", 0.5016, 0.3301, 0.5517], ["N", 0.6682, 0.6671, 0.5494], ["N", 0.831, 0.9972, 0.5519], ["N", 0.6715, 0.1711, 0.5512], ["N", 0.8364, 0.4994, 0.5517], ["N", 0.0036, 0.8329, 0.5527], ["N", 0.0004, 0.3287, 0.5486], ["Ga", 0.1678, 0.6671, 0.5112], ["Ga", 0.3328, 0.9994, 0.5114], ["Ga", 0.1673, 0.1657, 0.5104], ["Ga", 0.3344, 0.5018, 0.5112], ["Ga", 0.5002, 0.8336, 0.512], ["Ga", 0.5002, 0.3322, 0.5118], ["Ga", 0.6671, 0.6675, 0.511], ["Ga", 0.8323, 0.9994, 0.5119], ["Ga", 0.6672, 0.1673, 0.5118], ["Ga", 0.8331, 0.4995, 0.5117], ["Ga", 0.0011, 0.8332, 0.512], ["Ga", 0.9991, 0.3322, 0.5102], ["N", 0.0, 0.5, 0.4987], ["N", 0.1667, 0.8333, 0.4987], ["N", 0.0, 0.0, 0.4987], ["N", 0.1667, 0.3333, 0.4987], ["N", 0.3333, 0.6667, 0.4987], ["N", 0.3333, 0.1667, 0.4987], ["N", 0.5, 0.5, 0.4987], ["N", 0.6667, 0.8333, 0.4987], ["N", 0.5, 0.0, 0.4987], ["N", 0.6667, 0.3333, 0.4987], ["N", 0.8333, 0.6667, 0.4987], ["N", 0.8333, 0.1667, 0.4987], ["Ga", 0.0, 0.5, 0.4594], ["Ga", 0.1667, 0.8333, 0.4594], ["Ga", 0.0, 0.0, 0.4594], ["Ga", 0.1667, 0.3333, 0.4594], ["Ga", 0.3333, 0.6667, 0.4594], ["Ga", 0.3333, 0.1667, 0.4594], ["Ga", 0.5, 0.5, 0.4594], ["Ga", 0.6667, 0.8333, 0.4594], ["Ga", 0.5, 0.0, 0.4594], ["Ga", 0.6667, 0.3333, 0.4594], ["Ga", 0.8333, 0.6667, 0.4594], ["Ga", 0.8333, 0.1667, 0.4594], ["N", 0.1667, 0.6667, 0.4465], ["N", 0.3333, 1.0, 0.4465], ["N", 0.1667, 0.1667, 0.4465], ["N", 0.3333, 0.5, 0.4465], ["N", 0.5, 0.8333, 0.4465], ["N", 0.5, 0.3333, 0.4465], ["N", 0.6667, 0.6667, 0.4465], ["N", 0.8333, 1.0, 0.4465], ["N", 0.6667, 0.1667, 0.4465], ["N", 0.8333, 0.5, 0.4465], ["N", 0.0, 0.8333, 0.4465], ["N", 1.0, 0.3333, 0.4465], ["Ga", 0.1667, 0.6667, 0.4072], ["Ga", 0.3333, 1.0, 0.4072], ["Ga", 0.1667, 0.1667, 0.4072], ["Ga", 0.3333, 0.5, 0.4072], ["Ga", 0.5, 0.8333, 0.4072], ["Ga", 0.5, 0.3333, 0.4072], ["Ga", 0.6667, 0.6667, 0.4072], ["Ga", 0.8333, 1.0, 0.4072], ["Ga", 0.6667, 0.1667, 0.4072], ["Ga", 0.8333, 0.5, 0.4072], ["Ga", 0.0, 0.8333, 0.4072], ["Ga", 1.0, 0.3333, 0.4072], ["N", 0.0, 0.5, 0.3944], ["N", 0.1667, 0.8333, 0.3944], ["N", 0.0, 0.0, 0.3944], ["N", 0.1667, 0.3333, 0.3944], ["N", 0.3333, 0.6667, 0.3944], ["N", 0.3333, 0.1667, 0.3944], ["N", 0.5, 0.5, 0.3944], ["N", 0.6667, 0.8333, 0.3944], ["N", 0.5, 0.0, 0.3944], ["N", 0.6667, 0.3333, 0.3944], ["N", 0.8333, 0.6667, 0.3944], ["N", 0.8333, 0.1667, 0.3944], ["Ga", 0.0, 0.5, 0.355], ["Ga", 0.1667, 0.8333, 0.355], ["Ga", 0.0, 0.0, 0.355], ["Ga", 0.1667, 0.3333, 0.355], ["Ga", 0.3333, 0.6667, 0.355], ["Ga", 0.3333, 0.1667, 0.355], ["Ga", 0.5, 0.5, 0.355], ["Ga", 0.6667, 0.8333, 0.355], ["Ga", 0.5, 0.0, 0.355], ["Ga", 0.6667, 0.3333, 0.355], ["Ga", 0.8333, 0.6667, 0.355], ["Ga", 0.8333, 0.1667, 0.355], ["N", 0.1667, 0.6667, 0.3422], ["N", 0.3333, 1.0, 0.3422], ["N", 0.1667, 0.1667, 0.3422], ["N", 0.3333, 0.5, 0.3422], ["N", 0.5, 0.8333, 0.3422], ["N", 0.5, 0.3333, 0.3422], ["N", 0.6667, 0.6667, 0.3422], ["N", 0.8333, 1.0, 0.3422], ["N", 0.6667, 0.1667, 0.3422], ["N", 0.8333, 0.5, 0.3422], ["N", 0.0, 0.8333, 0.3422], ["N", 1.0, 0.3333, 0.3422], ["H", 0.3333, 1.0, 0.3217], ["H", 0.1667, 0.1667, 0.3217], ["H", 0.3333, 0.5, 0.3217], ["H", 0.5, 0.8333, 0.3217], ["H", 0.6667, 0.6667, 0.3217], ["H", 0.6667, 0.1667, 0.3217], ["H", 0.8333, 0.5, 0.3217], ["H", 0.0, 0.8333, 0.3217], ["H", 1.0, 0.3333, 0.3217], ["Ga", 0.0024, 0.5058, 0.0016], ["Ga", 0.1684, 0.8387, 0.0008], ["Ga", 0.9975, 0.9956, 0.0002], ["Ga", 0.1685, 0.3318, 0.9994], ["Ga", 0.3318, 0.6621, 0.0009], ["Ga", 0.336, 0.1637, 0.0026], ["Ga", 0.4995, 0.4921, 0.0007], ["Ga", 0.6692, 0.8308, 0.0006], ["Ga", 0.4931, 0.9853, 0.9998], ["Ga", 0.6642, 0.3296, 0.0001], ["Ga", 0.8323, 0.6674, 0.999], ["Ga", 0.842, 0.1716, 0.9977], ["N", 0.1704, 0.6729, 0.0136], ["N", 0.3375, 0.999, 0.0141], ["N", 0.1669, 0.1627, 0.0123], ["N", 0.3346, 0.4949, 0.0131], ["N", 0.5013, 0.8259, 0.0132], ["N", 0.5006, 0.3284, 0.0146], ["N", 0.6639, 0.6607, 0.013], ["N", 0.8336, 0.0039, 0.0129], ["N", 0.6656, 0.1592, 0.0096], ["N", 0.831, 0.4986, 0.0119], ["N", 0.9986, 0.8301, 0.0135], ["N", 0.0039, 0.338, 0.0127], ["Ga", 0.1677, 0.6682, 0.0525], ["Ga", 0.3339, 0.9996, 0.0529], ["Ga", 0.1662, 0.1659, 0.052], ["Ga", 0.3336, 0.499, 0.0522], ["Ga", 0.5005, 0.8321, 0.0524], ["Ga", 0.5003, 0.3331, 0.053], ["Ga", 0.6664, 0.6657, 0.0521], ["Ga", 0.8334, 0.0011, 0.0519], ["Ga", 0.6669, 0.1653, 0.0511], ["Ga", 0.8329, 0.5005, 0.0518], ["Ga", 0.9996, 0.8327, 0.0523], ["Ga", 0.0006, 0.3336, 0.052], ["N", 0.0, 0.5, 0.065], ["N", 0.1667, 0.8333, 0.065], ["N", 0.0, 0.0, 0.065], ["N", 0.1667, 0.3333, 0.065], ["N", 0.3333, 0.6667, 0.065], ["N", 0.3333, 0.1667, 0.065], ["N", 0.5, 0.5, 0.065], ["N", 0.6667, 0.8333, 0.065], ["N", 0.5, 0.0, 0.065], ["N", 0.6667, 0.3333, 0.065], ["N", 0.8333, 0.6667, 0.065], ["N", 0.8333, 0.1667, 0.065], ["Ga", 0.0, 0.5, 0.1044], ["Ga", 0.1667, 0.8333, 0.1044], ["Ga", 0.0, 0.0, 0.1044], ["Ga", 0.1667, 0.3333, 0.1044], ["Ga", 0.3333, 0.6667, 0.1044], ["Ga", 0.3333, 0.1667, 0.1044], ["Ga", 0.5, 0.5, 0.1044], ["Ga", 0.6667, 0.8333, 0.1044], ["Ga", 0.5, 0.0, 0.1044], ["Ga", 0.6667, 0.3333, 0.1044], ["Ga", 0.8333, 0.6667, 0.1044], ["Ga", 0.8333, 0.1667, 0.1044], ["N", 0.1667, 0.6667, 0.1172], ["N", 0.3333, 1.0, 0.1172], ["N", 0.1667, 0.1667, 0.1172], ["N", 0.3333, 0.5, 0.1172], ["N", 0.5, 0.8333, 0.1172], ["N", 0.5, 0.3333, 0.1172], ["N", 0.6667, 0.6667, 0.1172], ["N", 0.8333, 1.0, 0.1172], ["N", 0.6667, 0.1667, 0.1172], ["N", 0.8333, 0.5, 0.1172], ["N", 0.0, 0.8333, 0.1172], ["N", 1.0, 0.3333, 0.1172], ["Ga", 0.1667, 0.6667, 0.1566], ["Ga", 0.3333, 1.0, 0.1566], ["Ga", 0.1667, 0.1667, 0.1566], ["Ga", 0.3333, 0.5, 0.1566], ["Ga", 0.5, 0.8333, 0.1566], ["Ga", 0.5, 0.3333, 0.1566], ["Ga", 0.6667, 0.6667, 0.1566], ["Ga", 0.8333, 1.0, 0.1566], ["Ga", 0.6667, 0.1667, 0.1566], ["Ga", 0.8333, 0.5, 0.1566], ["Ga", 0.0, 0.8333, 0.1566], ["Ga", 1.0, 0.3333, 0.1566], ["N", 0.0, 0.5, 0.1694], ["N", 0.1667, 0.8333, 0.1694], ["N", 0.0, 0.0, 0.1694], ["N", 0.1667, 0.3333, 0.1694], ["N", 0.3333, 0.6667, 0.1694], ["N", 0.3333, 0.1667, 0.1694], ["N", 0.5, 0.5, 0.1694], ["N", 0.6667, 0.8333, 0.1694], ["N", 0.5, 0.0, 0.1694], ["N", 0.6667, 0.3333, 0.1694], ["N", 0.8333, 0.6667, 0.1694], ["N", 0.8333, 0.1667, 0.1694], ["Ga", 0.0, 0.5, 0.2087], ["Ga", 0.1667, 0.8333, 0.2087], ["Ga", 0.0, 0.0, 0.2087], ["Ga", 0.1667, 0.3333, 0.2087], ["Ga", 0.3333, 0.6667, 0.2087], ["Ga", 0.3333, 0.1667, 0.2087], ["Ga", 0.5, 0.5, 0.2087], ["Ga", 0.6667, 0.8333, 0.2087], ["Ga", 0.5, 0.0, 0.2087], ["Ga", 0.6667, 0.3333, 0.2087], ["Ga", 0.8333, 0.6667, 0.2087], ["Ga", 0.8333, 0.1667, 0.2087], ["N", 0.1667, 0.6667, 0.2216], ["N", 0.3333, 1.0, 0.2216], ["N", 0.1667, 0.1667, 0.2216], ["N", 0.3333, 0.5, 0.2216], ["N", 0.5, 0.8333, 0.2216], ["N", 0.5, 0.3333, 0.2216], ["N", 0.6667, 0.6667, 0.2216], ["N", 0.8333, 1.0, 0.2216], ["N", 0.6667, 0.1667, 0.2216], ["N", 0.8333, 0.5, 0.2216], ["N", 0.0, 0.8333, 0.2216], ["N", 1.0, 0.3333, 0.2216], ["H", 0.3333, 1.0, 0.2421], ["H", 0.1667, 0.1667, 0.2421], ["H", 0.3333, 0.5, 0.2421], ["H", 0.5, 0.8333, 0.2421], ["H", 0.6667, 0.6667, 0.2421], ["H", 0.6667, 0.1667, 0.2421], ["H", 0.8333, 0.5, 0.2421], ["H", 0.0, 0.8333, 0.2421], ["H", 1.0, 0.3333, 0.2421], ["O", 0.341, 0.2182, 0.7454], ["P", 0.5949, 0.5077, 0.6616], ["P", 0.2569, 0.0266, 0.9457], ["O", 0.0613, 0.8362, 0.84], ["P", 0.1558, 0.1713, 0.6105], ["O", 0.6546, 0.6303, 0.6401], ["O", 0.1918, 0.5359, 0.7541], ["O", 0.4838, 0.8486, 0.9211], ["O", 0.014, 0.921, 0.7488], ["O", 0.268, 0.4281, 0.7174], ["O", 0.7947, 0.6485, 0.5997], ["P", 0.9857, 0.8784, 0.6503], ["O", 0.6345, 0.3309, 0.9635], ["O", 0.2492, 0.9642, 0.7777], ["O", 0.2917, 0.1953, 0.5991], ["P", 0.4064, 0.4124, 0.821], ["P", 0.3549, 0.9759, 0.7582], ["O", 0.6018, 0.1568, 0.6375], ["O", 0.952, 0.7242, 0.663], ["O", 0.8319, 0.8499, 0.9227], ["O", 0.3498, 0.6903, 0.6022], ["O", 0.6854, 0.8257, 0.9639], ["O", 0.6081, 0.385, 0.6478], ["O", 0.1378, 0.2829, 0.9633], ["O", 0.3795, 0.8469, 0.7598], ["P", 0.8221, 0.8357, 0.9524], ["O", 0.8314, 0.3816, 0.6447], ["O", 0.2214, 0.7088, 0.9328], ["O", 0.0515, 0.4782, 0.5964], ["O", 0.0589, 0.3065, 0.7792], ["O", 0.6119, 0.9311, 0.734], ["O", 0.4976, 0.1209, 0.7587], ["O", 0.7498, 0.7396, 0.7425], ["P", 0.1524, 0.8838, 0.8698], ["O", 0.9985, 0.1867, 0.9196], ["O", 0.827, 0.5606, 0.801], ["O", 0.3967, 0.8708, 0.9684], ["O", 0.3725, 0.1606, 0.9635], ["O", 0.4545, 0.464, 0.6703], ["O", 0.5231, 0.7492, 0.773], ["P", 0.2547, 0.5579, 0.7254], ["O", 0.9366, 0.6706, 0.757], ["O", 0.9479, 0.97, 0.9648], ["P", 0.5188, 0.6048, 0.7776], ["P", 0.4954, 0.8154, 0.7471], ["O", 0.2569, 0.8384, 0.8678], ["O", 0.196, 0.0391, 0.8712], ["O", 0.2366, 0.2282, 0.6897], ["Y", 0.1492, 0.119, 0.7725], ["O", 0.0367, 0.8158, 0.8911], ["O", 0.0489, 0.3506, 0.6389], ["O", 0.9289, 0.7559, 0.7106], ["Y", 0.0383, 0.4753, 0.6716], ["O", 0.5283, 0.5175, 0.5987], ["O", 0.158, 0.1846, 0.6412], ["O", 0.4962, 0.3197, 0.921], ["P", 0.0221, 0.27, 0.9443], ["O", 0.0893, 0.1807, 0.7314], ["O", 0.9196, 0.9522, 0.8549], ["O", 0.9592, 0.3548, 0.7351], ["O", 0.6875, 0.3481, 0.6027], ["P", 0.8545, 0.5213, 0.7706], ["O", 0.6736, 0.6616, 0.7892], ["P", 0.9559, 0.8851, 0.8326], ["P", 0.2786, 0.7552, 0.6193], ["O", 0.727, 0.4185, 0.7576], ["O", 0.9718, 0.485, 0.7781], ["O", 0.1871, 0.5959, 0.7038], ["O", 0.1973, 0.6686, 0.6426], ["O", 0.8891, 0.2305, 0.9612], ["O", 0.3461, 0.1301, 0.6576], ["O", 0.4709, 0.4295, 0.9649], ["P", 0.0302, 0.3963, 0.7612], ["O", 0.613, 0.0015, 0.5993], ["O", 0.0855, 0.4341, 0.9327], ["O", 0.8284, 0.7053, 0.963], ["O", 0.4771, 0.5094, 0.7552], ["O", 0.0297, 0.5663, 0.9656], ["O", 0.1501, 0.313, 0.599], ["P", 0.22, 0.1279, 0.6662], ["O", 0.4501, 0.0832, 0.5956], ["O", 0.2649, 0.574, 0.9673], ["O", 0.4093, 0.9029, 0.632], ["O", 0.3416, 0.9718, 0.929], ["P", 0.6613, 0.6475, 0.609], ["O", 0.0213, 0.0566, 0.5987], ["P", 0.438, 0.1762, 0.7328], ["O", 0.2049, 0.8029, 0.5996], ["P", 0.8728, 0.6434, 0.6888], ["O", 0.591, 0.4729, 0.8234], ["O", 0.3605, 0.4152, 0.8481], ["O", 0.408, 0.684, 0.7281], ["P", 0.1442, 0.2733, 0.7078], ["O", 0.8034, 0.7226, 0.8316], ["P", 0.0206, 0.342, 0.6101], ["Y", 0.0113, 0.0051, 0.8969], ["O", 0.3424, 0.2911, 0.8021], ["O", 0.0535, 0.297, 0.6889], ["O", 0.9864, 0.9525, 0.8055], ["P", 0.692, 0.3236, 0.6326], ["O", 0.7098, 0.5811, 0.6843], ["O", 0.1706, 0.9167, 0.9667], ["O", 0.4299, 0.5511, 0.8041], ["O", 0.857, 0.8851, 0.6501], ["P", 0.3773, 0.8519, 0.9373], ["P", 0.8971, 0.7801, 0.742], ["P", 0.1506, 0.5715, 0.9498], ["O", 0.8986, 0.5269, 0.6939], ["P", 0.5196, 0.0356, 0.6162], ["O", 0.0881, 0.9874, 0.6743], ["P", 0.7213, 0.6012, 0.8126], ["P", 0.5094, 0.3313, 0.9499], ["O", 0.8853, 0.2184, 0.5999], ["O", 0.6644, 0.7818, 0.6009], ["O", 0.0797, 0.9018, 0.6275], ["O", 0.5323, 0.2479, 0.7106], ["O", 0.3282, 0.9992, 0.7278], ["O", 0.1834, 0.0748, 0.9282]]}, "structure_after_r2scan": {"lattice_angstrom": [[9.567, 5.524, 0.0], [-9.567, 5.524, 0.0], [0.0, 0.0, 49.767]], "sites_fractional": [["Ga", 0.0022, 0.5004, 0.5624], ["Ga", 0.1687, 0.8315, 0.5638], ["Ga", 0.0029, 0.0065, 0.564], ["Ga", 0.1685, 0.3337, 0.561], ["Ga", 0.3328, 0.6721, 0.5651], ["Ga", 0.3352, 0.1663, 0.5678], ["Ga", 0.4997, 0.5002, 0.5621], ["Ga", 0.6648, 0.8316, 0.5631], ["Ga", 0.5031, 0.0017, 0.5614], ["Ga", 0.6678, 0.3352, 0.5654], ["Ga", 0.8311, 0.6683, 0.5642], ["Ga", 0.8342, 0.1699, 0.5638], ["N", 0.1664, 0.6649, 0.5498], ["N", 0.3329, 0.9996, 0.5507], ["N", 0.1703, 0.1668, 0.5499], ["N", 0.3331, 0.504, 0.5516], ["N", 0.5006, 0.833, 0.5504], ["N", 0.4998, 0.3312, 0.5524], ["N", 0.6672, 0.6673, 0.5492], ["N", 0.8324, 0.0011, 0.552], ["N", 0.6705, 0.1728, 0.5507], ["N", 0.8337, 0.5019, 0.5521], ["N", 0.0006, 0.8362, 0.5528], ["N", 0.0014, 0.3327, 0.5497], ["Ga", 0.1672, 0.6666, 0.5113], ["Ga", 0.3327, 0.0003, 0.5119], ["Ga", 0.1679, 0.1661, 0.5114], ["Ga", 0.3334, 0.5015, 0.5117], ["Ga", 0.4999, 0.8327, 0.5115], ["Ga", 0.4993, 0.3315, 0.5125], ["Ga", 0.6671, 0.6671, 0.511], ["Ga", 0.8332, 0.0003, 0.5121], ["Ga", 0.6677, 0.1683, 0.5116], ["Ga", 0.8328, 0.5001, 0.5121], ["Ga", 0.0002, 0.8338, 0.5124], ["Ga", 0.9999, 0.3331, 0.511], ["N", 0.0, 0.5, 0.4987], ["N", 0.1667, 0.8333, 0.4987], ["N", 0.0, 0.0, 0.4987], ["N", 0.1667, 0.3333, 0.4987], ["N", 0.3333, 0.6667, 0.4987], ["N", 0.3333, 0.1667, 0.4987], ["N", 0.5, 0.5, 0.4987], ["N", 0.6667, 0.8333, 0.4987], ["N", 0.5, 0.0, 0.4987], ["N", 0.6667, 0.3333, 0.4987], ["N", 0.8333, 0.6667, 0.4987], ["N", 0.8333, 0.1667, 0.4987], ["Ga", 0.0, 0.5, 0.4594], ["Ga", 0.1667, 0.8333, 0.4594], ["Ga", 0.0, 0.0, 0.4594], ["Ga", 0.1667, 0.3333, 0.4594], ["Ga", 0.3333, 0.6667, 0.4594], ["Ga", 0.3333, 0.1667, 0.4594], ["Ga", 0.5, 0.5, 0.4594], ["Ga", 0.6667, 0.8333, 0.4594], ["Ga", 0.5, 0.0, 0.4594], ["Ga", 0.6667, 0.3333, 0.4594], ["Ga", 0.8333, 0.6667, 0.4594], ["Ga", 0.8333, 0.1667, 0.4594], ["N", 0.1667, 0.6667, 0.4465], ["N", 0.3333, 1.0, 0.4465], ["N", 0.1667, 0.1667, 0.4465], ["N", 0.3333, 0.5, 0.4465], ["N", 0.5, 0.8333, 0.4465], ["N", 0.5, 0.3333, 0.4465], ["N", 0.6667, 0.6667, 0.4465], ["N", 0.8333, 1.0, 0.4465], ["N", 0.6667, 0.1667, 0.4465], ["N", 0.8333, 0.5, 0.4465], ["N", 0.0, 0.8333, 0.4465], ["N", 1.0, 0.3333, 0.4465], ["Ga", 0.1667, 0.6667, 0.4072], ["Ga", 0.3333, 1.0, 0.4072], ["Ga", 0.1667, 0.1667, 0.4072], ["Ga", 0.3333, 0.5, 0.4072], ["Ga", 0.5, 0.8333, 0.4072], ["Ga", 0.5, 0.3333, 0.4072], ["Ga", 0.6667, 0.6667, 0.4072], ["Ga", 0.8333, 1.0, 0.4072], ["Ga", 0.6667, 0.1667, 0.4072], ["Ga", 0.8333, 0.5, 0.4072], ["Ga", 0.0, 0.8333, 0.4072], ["Ga", 1.0, 0.3333, 0.4072], ["N", 0.0, 0.5, 0.3944], ["N", 0.1667, 0.8333, 0.3944], ["N", 0.0, 0.0, 0.3944], ["N", 0.1667, 0.3333, 0.3944], ["N", 0.3333, 0.6667, 0.3944], ["N", 0.3333, 0.1667, 0.3944], ["N", 0.5, 0.5, 0.3944], ["N", 0.6667, 0.8333, 0.3944], ["N", 0.5, 0.0, 0.3944], ["N", 0.6667, 0.3333, 0.3944], ["N", 0.8333, 0.6667, 0.3944], ["N", 0.8333, 0.1667, 0.3944], ["Ga", 0.0, 0.5, 0.355], ["Ga", 0.1667, 0.8333, 0.355], ["Ga", 0.0, 0.0, 0.355], ["Ga", 0.1667, 0.3333, 0.355], ["Ga", 0.3333, 0.6667, 0.355], ["Ga", 0.3333, 0.1667, 0.355], ["Ga", 0.5, 0.5, 0.355], ["Ga", 0.6667, 0.8333, 0.355], ["Ga", 0.5, 0.0, 0.355], ["Ga", 0.6667, 0.3333, 0.355], ["Ga", 0.8333, 0.6667, 0.355], ["Ga", 0.8333, 0.1667, 0.355], ["N", 0.1667, 0.6667, 0.3422], ["N", 0.3333, 1.0, 0.3422], ["N", 0.1667, 0.1667, 0.3422], ["N", 0.3333, 0.5, 0.3422], ["N", 0.5, 0.8333, 0.3422], ["N", 0.5, 0.3333, 0.3422], ["N", 0.6667, 0.6667, 0.3422], ["N", 0.8333, 1.0, 0.3422], ["N", 0.6667, 0.1667, 0.3422], ["N", 0.8333, 0.5, 0.3422], ["N", 0.0, 0.8333, 0.3422], ["N", 1.0, 0.3333, 0.3422], ["H", 0.3333, 1.0, 0.3217], ["H", 0.1667, 0.1667, 0.3217], ["H", 0.3333, 0.5, 0.3217], ["H", 0.5, 0.8333, 0.3217], ["H", 0.6667, 0.6667, 0.3217], ["H", 0.6667, 0.1667, 0.3217], ["H", 0.8333, 0.5, 0.3217], ["H", 0.0, 0.8333, 0.3217], ["H", 1.0, 0.3333, 0.3217], ["Ga", 0.0026, 0.5083, 0.0013], ["Ga", 0.1681, 0.8412, 0.0005], ["Ga", 0.9967, 0.9971, 0.0], ["Ga", 0.1675, 0.3336, 0.9994], ["Ga", 0.3311, 0.6639, 0.001], ["Ga", 0.3351, 0.1654, 0.0023], ["Ga", 0.4992, 0.4945, 0.0004], ["Ga", 0.6687, 0.8332, 0.0006], ["Ga", 0.4924, 0.9874, 0.9994], ["Ga", 0.6635, 0.3315, 0.9997], ["Ga", 0.8321, 0.6701, 0.9988], ["Ga", 0.8419, 0.1742, 0.9976], ["N", 0.1703, 0.6753, 0.0136], ["N", 0.3372, 0.0012, 0.0139], ["N", 0.1662, 0.1644, 0.0122], ["N", 0.3341, 0.4966, 0.013], ["N", 0.5005, 0.8281, 0.0131], ["N", 0.5, 0.3301, 0.0144], ["N", 0.6637, 0.6627, 0.0131], ["N", 0.8333, 0.0062, 0.0131], ["N", 0.6655, 0.1615, 0.0096], ["N", 0.8308, 0.5007, 0.0116], ["N", 0.9984, 0.8321, 0.0135], ["N", 0.0038, 0.3405, 0.0128], ["Ga", 0.1675, 0.6685, 0.0525], ["Ga", 0.3339, 0.9998, 0.0527], ["Ga", 0.1661, 0.1662, 0.0519], ["Ga", 0.3335, 0.4991, 0.0521], ["Ga", 0.5004, 0.8325, 0.0522], ["Ga", 0.5002, 0.3333, 0.0528], ["Ga", 0.6663, 0.6659, 0.052], ["Ga", 0.8333, 0.0014, 0.0519], ["Ga", 0.6668, 0.1655, 0.0509], ["Ga", 0.8327, 0.5008, 0.0516], ["Ga", 0.9995, 0.8329, 0.0522], ["Ga", 0.0005, 0.334, 0.0519], ["N", 0.0, 0.5, 0.065], ["N", 0.1667, 0.8333, 0.065], ["N", 0.0, 0.0, 0.065], ["N", 0.1667, 0.3333, 0.065], ["N", 0.3333, 0.6667, 0.065], ["N", 0.3333, 0.1667, 0.065], ["N", 0.5, 0.5, 0.065], ["N", 0.6667, 0.8333, 0.065], ["N", 0.5, 0.0, 0.065], ["N", 0.6667, 0.3333, 0.065], ["N", 0.8333, 0.6667, 0.065], ["N", 0.8333, 0.1667, 0.065], ["Ga", 0.0, 0.5, 0.1044], ["Ga", 0.1667, 0.8333, 0.1044], ["Ga", 0.0, 0.0, 0.1044], ["Ga", 0.1667, 0.3333, 0.1044], ["Ga", 0.3333, 0.6667, 0.1044], ["Ga", 0.3333, 0.1667, 0.1044], ["Ga", 0.5, 0.5, 0.1044], ["Ga", 0.6667, 0.8333, 0.1044], ["Ga", 0.5, 0.0, 0.1044], ["Ga", 0.6667, 0.3333, 0.1044], ["Ga", 0.8333, 0.6667, 0.1044], ["Ga", 0.8333, 0.1667, 0.1044], ["N", 0.1667, 0.6667, 0.1172], ["N", 0.3333, 1.0, 0.1172], ["N", 0.1667, 0.1667, 0.1172], ["N", 0.3333, 0.5, 0.1172], ["N", 0.5, 0.8333, 0.1172], ["N", 0.5, 0.3333, 0.1172], ["N", 0.6667, 0.6667, 0.1172], ["N", 0.8333, 1.0, 0.1172], ["N", 0.6667, 0.1667, 0.1172], ["N", 0.8333, 0.5, 0.1172], ["N", 0.0, 0.8333, 0.1172], ["N", 1.0, 0.3333, 0.1172], ["Ga", 0.1667, 0.6667, 0.1566], ["Ga", 0.3333, 1.0, 0.1566], ["Ga", 0.1667, 0.1667, 0.1566], ["Ga", 0.3333, 0.5, 0.1566], ["Ga", 0.5, 0.8333, 0.1566], ["Ga", 0.5, 0.3333, 0.1566], ["Ga", 0.6667, 0.6667, 0.1566], ["Ga", 0.8333, 1.0, 0.1566], ["Ga", 0.6667, 0.1667, 0.1566], ["Ga", 0.8333, 0.5, 0.1566], ["Ga", 0.0, 0.8333, 0.1566], ["Ga", 1.0, 0.3333, 0.1566], ["N", 0.0, 0.5, 0.1694], ["N", 0.1667, 0.8333, 0.1694], ["N", 0.0, 0.0, 0.1694], ["N", 0.1667, 0.3333, 0.1694], ["N", 0.3333, 0.6667, 0.1694], ["N", 0.3333, 0.1667, 0.1694], ["N", 0.5, 0.5, 0.1694], ["N", 0.6667, 0.8333, 0.1694], ["N", 0.5, 0.0, 0.1694], ["N", 0.6667, 0.3333, 0.1694], ["N", 0.8333, 0.6667, 0.1694], ["N", 0.8333, 0.1667, 0.1694], ["Ga", 0.0, 0.5, 0.2087], ["Ga", 0.1667, 0.8333, 0.2087], ["Ga", 0.0, 0.0, 0.2087], ["Ga", 0.1667, 0.3333, 0.2087], ["Ga", 0.3333, 0.6667, 0.2087], ["Ga", 0.3333, 0.1667, 0.2087], ["Ga", 0.5, 0.5, 0.2087], ["Ga", 0.6667, 0.8333, 0.2087], ["Ga", 0.5, 0.0, 0.2087], ["Ga", 0.6667, 0.3333, 0.2087], ["Ga", 0.8333, 0.6667, 0.2087], ["Ga", 0.8333, 0.1667, 0.2087], ["N", 0.1667, 0.6667, 0.2216], ["N", 0.3333, 1.0, 0.2216], ["N", 0.1667, 0.1667, 0.2216], ["N", 0.3333, 0.5, 0.2216], ["N", 0.5, 0.8333, 0.2216], ["N", 0.5, 0.3333, 0.2216], ["N", 0.6667, 0.6667, 0.2216], ["N", 0.8333, 1.0, 0.2216], ["N", 0.6667, 0.1667, 0.2216], ["N", 0.8333, 0.5, 0.2216], ["N", 0.0, 0.8333, 0.2216], ["N", 1.0, 0.3333, 0.2216], ["H", 0.3333, 1.0, 0.2421], ["H", 0.1667, 0.1667, 0.2421], ["H", 0.3333, 0.5, 0.2421], ["H", 0.5, 0.8333, 0.2421], ["H", 0.6667, 0.6667, 0.2421], ["H", 0.6667, 0.1667, 0.2421], ["H", 0.8333, 0.5, 0.2421], ["H", 0.0, 0.8333, 0.2421], ["H", 1.0, 0.3333, 0.2421], ["O", 0.3175, 0.2033, 0.7476], ["P", 0.5601, 0.5128, 0.6595], ["P", 0.2507, 0.0301, 0.9453], ["O", 0.0191, 0.8085, 0.8416], ["P", 0.1505, 0.206, 0.6118], ["O", 0.6356, 0.6451, 0.6401], ["O", 0.1362, 0.5096, 0.75], ["O", 0.4874, 0.8636, 0.9208], ["O", 0.9612, 0.9104, 0.7496], ["O", 0.2406, 0.4122, 0.7169], ["O", 0.7842, 0.6591, 0.6006], ["P", 0.9592, 0.8851, 0.6482], ["O", 0.6308, 0.3314, 0.9632], ["O", 0.199, 0.9379, 0.7784], ["O", 0.289, 0.2606, 0.5979], ["P", 0.3669, 0.3882, 0.8221], ["P", 0.3049, 0.9479, 0.7589], ["O", 0.552, 0.1543, 0.6376], ["O", 0.9111, 0.729, 0.6616], ["O", 0.8266, 0.8524, 0.9226], ["O", 0.3355, 0.7024, 0.6016], ["O", 0.6824, 0.8281, 0.9641], ["O", 0.5585, 0.3885, 0.6427], ["O", 0.1359, 0.2875, 0.9633], ["O", 0.3185, 0.8131, 0.7603], ["P", 0.8193, 0.839, 0.9522], ["O", 0.7683, 0.3684, 0.6515], ["O", 0.2238, 0.7138, 0.9324], ["O", 0.0044, 0.4748, 0.5991], ["O", 0.981, 0.285, 0.7751], ["O", 0.5587, 0.9105, 0.7368], ["O", 0.4526, 0.0853, 0.7607], ["O", 0.6954, 0.7345, 0.7431], ["P", 0.134, 0.8798, 0.8684], ["O", 0.9953, 0.191, 0.9197], ["O", 0.7846, 0.5537, 0.7974], ["O", 0.3954, 0.8775, 0.9679], ["O", 0.3675, 0.1642, 0.9633], ["O", 0.4216, 0.478, 0.6679], ["O", 0.4602, 0.7203, 0.7743], ["P", 0.2119, 0.5347, 0.7224], ["O", 0.8799, 0.6585, 0.7523], ["O", 0.9444, 0.9735, 0.9648], ["P", 0.4673, 0.5824, 0.7791], ["P", 0.4406, 0.79, 0.7482], ["O", 0.2406, 0.8399, 0.8646], ["O", 0.169, 0.0333, 0.8667], ["O", 0.2238, 0.2148, 0.692], ["Y", 0.1172, 0.0941, 0.7745], ["O", 0.0347, 0.8234, 0.8928], ["O", 0.9867, 0.3418, 0.6426], ["O", 0.8697, 0.7653, 0.7083], ["Y", 0.9305, 0.3876, 0.684], ["O", 0.5196, 0.5343, 0.5984], ["O", 0.1507, 0.2015, 0.6427], ["O", 0.4904, 0.3183, 0.9208], ["P", 0.0206, 0.2753, 0.9441], ["O", 0.0754, 0.1728, 0.7347], ["O", 0.8812, 0.927, 0.8566], ["O", 0.9038, 0.3441, 0.7294], ["O", 0.6703, 0.3441, 0.6034], ["P", 0.8, 0.5123, 0.7667], ["O", 0.6238, 0.6526, 0.7909], ["P", 0.9179, 0.8614, 0.8341], ["P", 0.2467, 0.7481, 0.619], ["O", 0.6691, 0.4064, 0.7553], ["O", 0.9197, 0.4773, 0.7719], ["O", 0.1389, 0.5549, 0.6994], ["O", 0.1721, 0.6587, 0.6417], ["O", 0.8892, 0.2384, 0.9615], ["O", 0.319, 0.1179, 0.6575], ["O", 0.4717, 0.4342, 0.9647], ["P", 0.9721, 0.3822, 0.7564], ["O", 0.5477, 0.0152, 0.5976], ["O", 0.0858, 0.4398, 0.9328], ["O", 0.8267, 0.7092, 0.963], ["O", 0.4309, 0.4885, 0.7566], ["O", 0.0334, 0.5745, 0.9657], ["O", 0.1226, 0.3341, 0.6034], ["P", 0.1977, 0.1239, 0.6662], ["O", 0.3737, 0.0946, 0.6009], ["O", 0.2665, 0.5799, 0.9673], ["O", 0.3623, 0.9036, 0.632], ["O", 0.3361, 0.9758, 0.9287], ["P", 0.652, 0.6629, 0.609], ["O", 0.0272, 0.081, 0.5989], ["P", 0.4054, 0.1522, 0.7345], ["O", 0.1649, 0.7858, 0.5989], ["P", 0.839, 0.6507, 0.6876], ["O", 0.5521, 0.4515, 0.8217], ["O", 0.3311, 0.3915, 0.8499], ["O", 0.3588, 0.6659, 0.7273], ["P", 0.1253, 0.2525, 0.7096], ["O", 0.7636, 0.6995, 0.8321], ["P", 0.9803, 0.3421, 0.6132], ["Y", 0.0031, 0.006, 0.8954], ["O", 0.296, 0.2656, 0.8037], ["O", 0.0203, 0.2515, 0.6906], ["O", 0.9503, 0.9318, 0.8072], ["P", 0.6471, 0.319, 0.6335], ["O", 0.674, 0.5619, 0.6822], ["O", 0.1674, 0.9221, 0.9668], ["O", 0.38, 0.524, 0.8057], ["O", 0.8374, 0.9034, 0.6462], ["P", 0.3771, 0.86, 0.9367], ["P", 0.842, 0.7754, 0.7407], ["P", 0.1527, 0.5776, 0.9496], ["O", 0.8829, 0.5515, 0.6964], ["P", 0.4533, 0.0408, 0.6165], ["O", 0.0582, 0.9888, 0.6731], ["P", 0.6786, 0.5863, 0.8118], ["P", 0.506, 0.333, 0.9496], ["O", 0.8574, 0.2125, 0.6004], ["O", 0.6585, 0.798, 0.6], ["O", 0.0571, 0.9027, 0.6267], ["O", 0.5034, 0.2151, 0.7126], ["O", 0.2832, 0.9773, 0.7288], ["O", 0.1774, 0.0785, 0.9279]]}, "definitions": "The barrier for holes is the channel's valence edge less the insulator's, and that for electrons is the insulator's conduction edge less the channel's. By our own rule, the glass's valence edge passes over one filled level for every 20 anions, which in oxides usually puts it 0.2 to 0.7 eV under the highest, and with nitrogen can put it further. Its conduction edge passes over up to as many empty levels that are spread over fewer than ten atoms.", "run_times": ["r²SCAN and HSE06 on the channel's crystal (4 atoms): 11 s on 16 vCPUs (Intel Xeon).", "melt, quench and vibrations of the glass with PET-MAD, 6 runs (109 atoms): 833 to 933 s each on 4 vCPUs (Intel Xeon).", "r²SCAN relaxation of the glass in the DFT code, 6 runs (109 atoms): 561 to 1,799 s each on 16 vCPUs (AMD EPYC, Intel Xeon).", "levels of the glass in the DFT code, once with HSE06 and twice with dielectric-dependent PBE0, 6 runs (109 atoms): 258 to 382 s each on 16 vCPUs (AMD EPYC, Intel Xeon).", "melt and quench of the insulator on the channel with PET-MAD, 10 runs (286 atoms): 1,004 to 1,960 s each on 16 vCPUs (AMD EPYC, Intel Xeon).", "r²SCAN relaxation of the stack in the DFT code, 10 runs (376 atoms): 551 to 1,233 s each on 16 vCPUs (AMD EPYC, Intel Xeon)."]}